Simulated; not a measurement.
{"material": "amorphous SiO₂/largely crystalline HfO₂ with an oxide layer of 75% Ca and 25% Zr", "family": "dipole layers between amorphous silica and largely crystalline hafnia", "design": {"dopant": "Ca", "codopant": "Zr", "share": 25}, "added_cations_1e14_per_cm2": {"Ca": 5.44, "Zr": 1.81}, "method": "Learned potentials made this structure. NEP89 quenched the two films, and PET-MAD relaxed them, and then, with every mass set to 25 u, melted the middle of the stack at 5000 K, held it at 3200 K for 4.5 ps, cooled it to 1400 K in 9 ps and then to 100 K, and relaxed it. r²SCAN at 500 eV (PAW, Γ point, dipole correction) then relaxed it for up to 12 steps, towards 0.12 eV/Å. Atoms tagged 0 stayed where the potentials put them, and those tagged 2 moved as one body. The undoped stacks' and crystalline oxides' values were calculated beforehand in the DFT code, with the same PAW files. A threshold shift is the vacuum step of a blank, which is the same stack with a layer of HfO₂, less this stack's.", "check_against_measurements": "This method missed its check: for six elements, differences between mean shifts were 0.32 V off, where 0.25 was allowed and predicting no change gives 0.44. That supports a large change's direction, and not its size. The other quantities are unchecked. No measured shift was compared for Ca. No measured shift was compared for Zr.", "limits": "There is no silicon channel, gate metal or fixed charge, and the layer was put at the interface by hand. The potentials have no explicit long-range electrostatics. PET-MAD's energies favour large dipoles more than r²SCAN's do, so it probably exaggerates differences between layers. The slab's free faces can set its gap. The melt's height is fixed by an assumed volume for each oxide, which the added thickness mostly repeats.", "note": "This is one small glass. Its step scatters from glass to glass by 0.6 to 1.2 V, depending on the layer, so only the mean of many is a prediction. A state's shares are as the DFT code divides it among the atoms, and another division would give other shares.", "zero_of_the_shifts": "The blank only adds HfO₂ to HfO₂, which should shift nothing, yet its vacuum step lies 0.26 ± 0.05 V from that of the stack with no layer, for an unknown cause. So the zero of these shifts is unsure by about that much, and those from the blank were mostly more negative than the measured ones.", "threshold_shift_of_all_cells_V": {"mean": -0.646, "standard_error": 0.07, "cells": 127, "mean_from_the_stack_with_no_layer": -0.382}, "r2SCAN": {"vacuum_step_hafnia_less_silica_eV": -1.665, "slab_gap_eV": 3.912, "highest_filled_state_shares": {"O": 0.94, "Si": 0.0, "Hf": 0.03, "Ca": 0.02, "Zr": 0.01}, "lowest_empty_state_shares": {"O": 0.41, "Si": 0.0, "Hf": 0.59, "Ca": 0.0, "Zr": 0.0}, "threshold_shift_V": 0.165, "largest_force_left_eV_per_angstrom": 0.109, "dopants": {"Ca": {"effective_coordination_number": 4.91, "oxygen_bond_angstrom": 2.335, "share_of_its_oxygens_on_Si": 0.35, "share_of_its_oxygens_on_Hf": 0.65}, "Zr": {"effective_coordination_number": 4.62, "oxygen_bond_angstrom": 2.036, "share_of_its_oxygens_on_Si": 0.6, "share_of_its_oxygens_on_Hf": 0.3}}, "Si_O_Si_bridges": 42, "oxygens_on_one_Si": 12, "O_O_bonds": 0}, "structure_from_the_learned_potentials": {"cell_angstrom": [10.5, 10.5, 29.0], "elements": "O Si O O O O Si O O O Si O O O Si O O Si O Si O Si O O O Si O Si Si O Si Si O O O O Si O O O O O Si O O O O O Si Si Si Si O O O O O O O O Si O O Si Si Si O O Si O Si O O Hf O Hf Hf Hf Hf O Hf O Hf Hf O O Hf O Hf O Hf O Hf O O Hf O O O Hf O Hf O O O O O O O O O O Hf O O O O O O O O O O O Hf Hf Hf O Hf O O Hf O O O O Hf O Hf O Hf O O O Ca Ca O O Ca O Ca Ca O Zr O Ca O Zr O O O O", "tags": "010100001001101001000101011101000010001111011110110101011011111010010011112211221221121212112222111112212221122121222111122212211112121112222121111111111111111111", "positions_angstrom": [[2.121, 7.28, 5.274], [6.43, 8.491, 10.045], [10.264, 1.556, 8.008], [8.06, 4.574, 16.126], [2.691, 8.242, 7.763], [8.355, 8.876, 6.828], [4.831, 10.38, 6.157], [0.05, 10.174, 6.048], [5.771, 2.393, 11.836], [6.27, 8.581, 8.396], [0.687, 0.964, 6.785], [3.396, 7.262, 11.244], [1.446, 2.523, 9.92], [10.127, 7.461, 5.645], [1.906, 6.623, 11.213], [0.096, 8.623, 8.06], [5.405, 4.219, 6.423], [5.997, 5.444, 10.068], [1.073, 3.748, 7.613], [0.381, 2.865, 8.768], [3.674, 9.359, 5.579], [8.559, 3.962, 10.588], [3.021, 3.514, 5.75], [7.747, 9.187, 10.766], [0.8, 4.905, 5.29], [3.62, 5.026, 14.571], [5.11, 7.903, 13.114], [4.633, 3.52, 12.017], [0.868, 6.426, 5.857], [4.958, 4.811, 11.12], [1.425, 3.586, 6.038], [3.498, 0.993, 8.38], [4.831, 1.484, 5.683], [4.603, 10.494, 7.75], [8.366, 2.548, 11.407], [6.742, 6.724, 6.666], [9.913, 8.779, 6.598], [4.023, 2.496, 7.982], [3.313, 0.74, 9.954], [3.257, 2.76, 11.716], [7.424, 0.494, 12.705], [7.215, 4.413, 9.866], [6.857, 8.356, 6.91], [2.906, 6.298, 13.883], [1.779, 5.094, 11.468], [9.684, 3.646, 9.473], [6.547, 6.909, 10.482], [1.055, 6.288, 7.476], [1.466, 7.004, 13.939], [6.4, 7.587, 14.004], [1.317, 7.613, 8.366], [8.196, 9.632, 12.302], [0.813, 2.128, 5.635], [1.001, 7.405, 12.42], [2.126, 0.716, 7.527], [3.084, 9.522, 12.614], [1.382, 1.047, 11.977], [6.137, 9.443, 5.914], [9.195, 4.995, 11.6], [1.23, 7.259, 9.896], [4.145, 8.507, 11.952], [0.297, 6.076, 14.586], [1.469, 8.369, 14.75], [5.452, 5.758, 7.037], [7.232, 2.082, 12.489], [3.242, 7.932, 6.245], [4.287, 6.706, 6.43], [5.128, 9.121, 10.785], [4.372, 2.923, 6.439], [5.309, 5.519, 8.643], [2.402, 1.651, 10.92], [7.662, 8.423, 13.312], [6.101, 0.149, 17.628], [8.992, 1.699, 19.733], [2.586, 3.399, 21.705], [4.336, 4.813, 22.191], [4.618, 3.919, 18.067], [0.578, 3.762, 18.546], [4.336, 10.061, 22.205], [6.09, 5.925, 21.911], [8.322, 5.269, 17.972], [9.584, 3.396, 21.709], [0.836, 4.811, 22.191], [2.766, 9.007, 19.197], [0.835, 5.205, 20.08], [2.585, 0.673, 21.909], [6.477, 4.274, 15.057], [4.334, 8.687, 23.676], [0.557, 0.543, 16.872], [7.832, 3.438, 23.664], [5.959, 6.549, 19.812], [8.929, 7.154, 17.95], [9.586, 2.145, 23.293], [2.585, 8.647, 21.721], [4.332, 3.441, 23.662], [0.837, 10.059, 22.205], [10.189, 3.193, 13.98], [4.42, 2.091, 18.988], [0.648, 2.144, 19.806], [2.693, 5.896, 19.5], [6.976, 6.06, 13.945], [7.838, 4.811, 22.195], [0.835, 6.245, 23.722], [6.176, 7.911, 18.388], [4.336, 1.002, 23.722], [6.083, 3.401, 21.707], [6.083, 8.649, 21.722], [7.815, 5.825, 20.066], [7.128, 2.327, 19.464], [0.836, 1.001, 23.723], [0.838, 3.44, 23.662], [9.13, 3.681, 18.938], [2.586, 7.392, 23.3], [4.537, 4.984, 20.073], [7.841, 6.245, 23.725], [9.586, 0.668, 21.914], [6.088, 0.674, 21.911], [1.483, 7.476, 18.873], [10.1, 9.388, 16.618], [2.328, 0.486, 17.988], [1.294, 10.129, 20.104], [9.587, 5.923, 21.907], [9.584, 8.645, 21.72], [4.336, 6.246, 23.72], [6.013, 0.748, 19.447], [7.834, 10.059, 22.207], [6.086, 2.149, 23.292], [2.476, 4.14, 15.234], [2.543, 1.514, 19.796], [7.834, 10.367, 20.078], [5.254, 3.165, 16.357], [2.587, 2.15, 23.291], [4.132, 10.35, 20.093], [2.584, 5.926, 21.906], [2.612, 3.72, 18.759], [3.62, 8.757, 17.275], [4.923, 7.3, 16.959], [7.836, 1.0, 23.726], [9.587, 7.392, 23.3], [0.836, 8.687, 23.676], [6.088, 7.394, 23.302], [6.164, 5.36, 18.048], [7.831, 8.685, 23.678], [3.979, 7.461, 19.843], [4.22, 0.504, 16.621], [0.467, 3.461, 11.997], [4.824, 5.678, 15.459], [7.219, 2.913, 13.859], [8.018, 9.326, 17.563], [9.772, 9.672, 12.614], [9.078, 6.537, 13.019], [9.897, 7.197, 19.966], [4.56, 4.097, 13.562], [0.445, 4.059, 15.41], [1.352, 0.554, 15.001], [0.416, 7.398, 16.725], [3.572, 5.795, 17.682], [1.212, 9.997, 13.351], [6.143, 8.09, 15.53], [9.375, 0.899, 18.032], [0.616, 2.622, 16.855], [10.49, 5.18, 17.232]]}, "structure_after_r2SCAN": {"cell_angstrom": [10.5, 10.5, 29.0], "elements": "O Si O O O O Si O O O Si O O O Si O O Si O Si O Si O O O Si O Si Si O Si Si O O O O Si O O O O O Si O O O O O Si Si Si Si O O O O O O O O Si O O Si Si Si O O Si O Si O O Hf O Hf Hf Hf Hf O Hf O Hf Hf O O Hf O Hf O Hf O Hf O O Hf O O O Hf O Hf O O O O O O O O O O Hf O O O O O O O O O O O Hf Hf Hf O Hf O O Hf O O O O Hf O Hf O Hf O O O Ca Ca O O Ca O Ca Ca O Zr O Ca O Zr O O O O", "tags": "010100001001101001000101011101000010001111011110110101011011111010010011112211221221121212112222111112212221122121222111122212211112121112222121111111111111111111", "positions_angstrom": [[2.121, 7.28, 5.274], [6.476, 8.521, 10.04], [10.264, 1.556, 8.008], [8.216, 4.688, 16.191], [2.691, 8.242, 7.763], [8.355, 8.876, 6.828], [4.831, 10.38, 6.157], [0.05, 10.174, 6.048], [5.834, 2.437, 11.92], [6.27, 8.581, 8.396], [0.687, 0.964, 6.785], [3.461, 7.328, 11.277], [1.464, 2.558, 9.919], [10.127, 7.461, 5.645], [1.971, 6.695, 11.251], [0.096, 8.623, 8.06], [5.405, 4.219, 6.423], [6.026, 5.476, 10.061], [1.073, 3.748, 7.613], [0.381, 2.865, 8.768], [3.674, 9.359, 5.579], [8.594, 4.02, 10.606], [3.021, 3.514, 5.75], [7.806, 9.216, 10.744], [0.8, 4.905, 5.29], [3.752, 5.109, 14.628], [5.221, 7.976, 13.114], [4.7, 3.574, 12.056], [0.868, 6.426, 5.857], [5.024, 4.861, 11.157], [1.425, 3.586, 6.038], [3.498, 0.993, 8.38], [4.831, 1.484, 5.683], [4.603, 10.494, 7.75], [8.417, 2.646, 11.5], [6.742, 6.724, 6.666], [9.913, 8.779, 6.598], [4.023, 2.496, 7.982], [3.323, 0.767, 9.96], [3.331, 2.829, 11.687], [7.499, 0.507, 12.708], [7.244, 4.441, 9.876], [6.857, 8.356, 6.91], [3.054, 6.412, 13.972], [1.851, 5.168, 11.539], [9.685, 3.632, 9.48], [6.574, 6.94, 10.467], [1.055, 6.288, 7.476], [1.615, 7.128, 14.011], [6.516, 7.616, 13.984], [1.317, 7.613, 8.366], [8.283, 9.647, 12.274], [0.813, 2.128, 5.635], [1.105, 7.472, 12.489], [2.126, 0.716, 7.527], [3.166, 9.6, 12.619], [1.447, 1.149, 12.014], [6.137, 9.443, 5.914], [9.266, 5.098, 11.545], [1.287, 7.283, 9.912], [4.225, 8.577, 11.969], [0.469, 6.222, 14.726], [1.614, 8.515, 14.789], [5.452, 5.758, 7.037], [7.296, 2.106, 12.558], [3.242, 7.932, 6.245], [4.287, 6.706, 6.43], [5.192, 9.179, 10.786], [4.372, 2.923, 6.439], [5.309, 5.519, 8.643], [2.45, 1.72, 10.92], [7.799, 8.409, 13.279], [6.383, 0.258, 17.806], [9.226, 1.833, 19.839], [2.82, 3.506, 21.822], [4.57, 4.92, 22.308], [4.833, 4.045, 18.181], [0.809, 3.877, 18.63], [4.57, 10.167, 22.322], [6.324, 6.032, 22.028], [8.54, 5.371, 18.058], [9.819, 3.502, 21.826], [1.07, 4.917, 22.308], [3.035, 9.106, 19.258], [1.064, 5.312, 20.194], [2.82, 0.78, 22.026], [6.634, 4.318, 15.131], [4.569, 8.793, 23.793], [0.765, 0.664, 16.939], [8.066, 3.544, 23.781], [6.186, 6.648, 19.908], [9.151, 7.253, 18.072], [9.821, 2.251, 23.41], [2.819, 8.754, 21.838], [4.566, 3.548, 23.779], [1.071, 10.166, 22.322], [10.219, 3.524, 13.996], [4.63, 2.179, 19.042], [0.874, 2.274, 19.908], [2.922, 6.011, 19.621], [7.06, 6.069, 13.95], [8.072, 4.918, 22.311], [1.07, 6.352, 23.839], [6.413, 7.975, 18.448], [4.57, 1.109, 23.838], [6.317, 3.508, 21.824], [6.318, 8.755, 21.838], [8.048, 5.936, 20.176], [7.352, 2.459, 19.591], [1.071, 1.108, 23.84], [1.073, 3.546, 23.779], [9.36, 3.802, 19.042], [2.82, 7.499, 23.417], [4.767, 5.084, 20.19], [8.076, 6.352, 23.842], [9.82, 0.775, 22.03], [6.322, 0.78, 22.028], [1.733, 7.589, 18.986], [10.348, 9.48, 16.836], [2.55, 0.624, 18.047], [1.564, 10.257, 20.195], [9.821, 6.03, 22.024], [9.818, 8.751, 21.837], [4.57, 6.353, 23.837], [6.25, 0.874, 19.607], [8.069, 10.165, 22.324], [6.32, 2.256, 23.409], [2.594, 4.24, 15.294], [2.739, 1.582, 19.894], [8.075, 10.484, 20.198], [5.439, 3.196, 16.479], [2.821, 2.256, 23.407], [4.367, 10.458, 20.212], [2.819, 6.032, 22.023], [2.837, 3.886, 18.833], [3.88, 8.884, 17.374], [5.145, 7.413, 17.02], [8.07, 1.106, 23.843], [9.822, 7.498, 23.417], [1.07, 8.793, 23.793], [6.322, 7.501, 23.419], [6.4, 5.421, 18.167], [8.065, 8.792, 23.795], [4.224, 7.579, 19.967], [4.586, 0.868, 16.806], [0.518, 3.534, 12.007], [4.972, 5.687, 15.546], [7.29, 2.873, 13.974], [8.284, 9.452, 17.789], [9.86, 9.741, 12.588], [9.22, 6.474, 13.138], [10.136, 7.274, 20.076], [4.635, 4.144, 13.604], [0.566, 4.189, 15.492], [1.272, 0.696, 14.983], [0.638, 7.503, 16.831], [3.829, 5.942, 17.804], [1.274, 10.088, 13.362], [6.292, 8.114, 15.515], [9.602, 1.048, 18.137], [0.8, 2.75, 16.93], [10.682, 5.291, 17.327]]}, "run_times": ["melt and quench of 2 cells with the learned potential PET-MAD, 64 runs (162 atoms): 1,955 to 5,903 s each on 4 vCPUs (AMD EPYC, Intel Xeon).", "r²SCAN relaxation, 127 runs (162 atoms): 81 to 926 s each on 16 vCPUs (AMD EPYC, Intel Xeon).", "HSE06 single point, 4 runs (162 atoms): 489 to 983 s each on 16 vCPUs (AMD EPYC, Intel Xeon)."]}